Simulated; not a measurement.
{"formula": "Bi3Sb", "space_group": "Pmm2", "property": "plasma frequency and Fermi velocity", "method": {"name": "r²SCAN+rVV10", "program": "The DFT code and BoltzTraP2 26.3.1", "known_error": "In our tests on 28 metals, its plasma frequencies missed the measured ones by 13% in the median and were mostly too high, most of all in the magnets Fe and FeSn, at 1.7 and 2.6 times the measured."}, "notes": ["BoltzTraP2 interpolated the bands from 12255 irreducible k-points. The sums over the Fermi surface are at 300 K, without spin–orbit coupling. The plasma frequency is Drude's, unscreened. All electrons are taken to have one mean free path λ, which isn't calculated. Correlations that make electrons heavier are left out."], "caution": "Some of these results are doubtful; see the notes after them.", "structure": {"cell": {"a": 4.44, "b": 6.392, "c": 4.836}, "sites": [["Bi", "1a", 0, 0, 0], ["Bi", "1b", 0, 0.5, 0.0867], ["Bi", "1c", 0.5, 0, 0.5739], ["Sb", "1d", 0.5, 0.5, 0.4958]], "relaxed_in": "r²SCAN+rVV10", "starting_structure": "a calculated one from the Alexandria database"}, "values": {"plasma_frequency_eV": 2.12, "rms_fermi_velocity_1e5_m_per_s": 8.59, "resistivity_times_mean_free_path_1e-16_ohm_m2": 107, "lowest_plasma_frequency_eV": 1.04, "highest_plasma_frequency_eV": 3.32, "resistivity_times_mean_free_path_along_best_axis_1e-16_ohm_m2": 49.8, "resistivity_times_mean_free_path_along_worst_axis_1e-16_ohm_m2": 272}, "ground_state": {"method": "r²SCAN+rVV10", "program": "dft", "energy_above_hull_meV_per_atom": 13, "magnetic_order": "none"}, "notes_on_the_results": {"notes": ["The plasma frequency is 3.32 eV along b, 1.19 along a and 1.04 along c, with a root mean square of 2.12. On their own k-mesh, these sums have 0.080 states per eV and atom at the Fermi level.", "The resistivity times λ is 49.8 × 10⁻¹⁶ Ω m² along b, 233 along a and 272 along c, with a harmonic mean of 107.", "These figures aren't quite converged: between the two densest k-meshes that were used, the lowest, the middle and the highest plasma frequency differ by 0.03, 0.01 and 0.20 eV, and their root mean square by 5%."]}, "run_times": {"this_property": ["r²SCAN+rVV10 single point with band energies (4 atoms, 288 k-points, bands at 105 k-points): 30 s on 4 vCPUs (Intel Xeon).", "r²SCAN+rVV10 single point with band energies, 14 runs (4 atoms, 288 k-points): from 6 s (bands at 664 k-points) to 80 s (bands at 2,205 k-points) on 16 vCPUs, summing to 4.9 min.", "BoltzTraP2, band interpolation and Boltzmann transport, 4 runs (4 atoms): from 4 s (5 bands, 105 irreducible k-points) to 19 s (5 bands, 1,650 irreducible k-points) on 4 vCPUs (AMD EPYC), summing to 37 s.", "BoltzTraP2, band interpolation and Boltzmann transport, 2 runs (4 atoms, 5 bands): 57 s (4,410 irreducible k-points) and 9.0 min (12,255 irreducible k-points) on 32 vCPUs.", "Together these used 6.7 vCPU-hours."]}}